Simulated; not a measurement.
{"material": "Ni(001) on Ta₃N₅(110) (pseudobrookite structure)", "family": "metal films on covalent crystals", "design": {"metal": "Ni(001)", "substrate": "Ta3N5(110)"}, "interface": "Ni(001) on Ta₃N₅(110) (pseudobrookite structure)", "metal_structure": "fcc", "model": "A clean film on a clean face, at 0 K. It is strained to a common cell with at least six of its atoms to a layer, and never to a smaller one or a multiple of that, even where the two lattices match, so it usually meets the face at many different sites. The work of adhesion is the work to part them, or twice the metal's surface energy if that is less. The contact angle follows from it by the Young–Dupré equation.", "method": "r²SCAN+rVV10 with PAW at 450 eV, in the DFT code. The learned potential PET-MAD searched for the face's reconstruction and the film's placing, and DFT relaxed the lowest that it found, with the ceramic's lower half held and the film's outer layers rigid. There is no dipole correction. Each material's crystal and surface energy, and an insulator's band edges, were calculated once beforehand, and aren't among this design's timed runs.", "check_against_measurements": {"summary": "This method failed its check. The work of adhesion was compared with published wetting, mostly read at second hand. Nearly all is of liquid drops, whose works were divided by 0.78, the median ratio of the liquids' measured tensions to the calculated surface energies. On 27 pairs, changes were 0.65 J/m² off, where 0.45 was allowed and predicting none gives 0.61, and the values were 0.7 J/m² too high on average, perhaps because the measured faces were oxidised. Changes of metal on one crystal were 0.44 off, against 0.70, and changes of crystal 0.92, against 0.36. The angle was not scored, and the height and the barrier are unchecked. Only six of the listed crystals were compared, and no film of Sb, Bi or a compound.", "properties": {}}, "known_limit": "The work to part is the strained film's, while the metal's surface energy is the unstrained one. The contact angle, the cap on the work of adhesion and any interface energy therefore mix the two, and may be biased where the strain changes the film's area by over 5%, as it does in this cell. The size of that bias wasn't calculated.", "warnings": ["A barrier below about 1 eV may be no barrier at all, since r²SCAN's Fermi level stops near its own conduction edge, which lies up to 0.8 eV below HSE06's.", "The pair was screened for reactions by a potential with no spin, which can miss this metal's."], "work_of_adhesion_J_per_m2": 2.46, "work_to_part_J_per_m2": 2.46, "work_to_part_before_sides_relax_J_per_m2": 3.14, "work_to_part_by_PET_MAD_J_per_m2": 2.07, "given_back_as_sides_relax_J_per_m2": {"film": 0.2, "ceramic": 0.47}, "contact_angle_degrees": 99, "metal_surface_energy_J_per_m2": 2.91, "ceramic_surface_energy_mean_of_both_faces_J_per_m2": 1.48, "first_layer_above_highest_ceramic_atom_angstrom": 1.5, "first_layer_to_nearest_ceramic_atom": {"Ni–N": {"least_angstrom": 1.9, "mean_angstrom": 2.26, "film_atoms": 10, "film_atoms_near_the_least": 7, "near_means_within_angstrom": 0.35}, "Ni–Ta": {"least_angstrom": 2.49, "mean_angstrom": 2.79, "film_atoms": 10, "film_atoms_near_the_least": 6, "near_means_within_angstrom": 0.35}}, "in_the_top_angstrom_of_a_cell_of_the_bare_face": "5 N and 3 Ta", "area_angstrom2": 56.2, "film_principal_strains": [-0.0012, -0.0632], "angle_as_laid_between_film_shortest_in_plane_bond_and_face_shortest_repeat_degrees": 25.1, "k_mesh": [5, 3, 1], "electron_barrier_with_HSE06_edges_eV": 0.53, "ceramic_HSE06_gap_on_its_mesh_eV": 2.29, "barrier_range_over_the_middle_atoms_eV": 0.13, "barrier_definition": "The bulk's HSE06 conduction edge, lined up on the electrostatic potential at the slab's middle atoms, less the slab's r²SCAN+rVV10 Fermi level. The range is the span of those atoms' line-ups. That span is between single sites of a thin, relaxed slab, and isn't the mean's error. In 173 test designs the innermost atoms alone moved the mean by at most about 0.25 eV.", "bulk_HSE06_and_r2SCAN_edges_seconds_on_16_CPUs": 50, "crystals": ["Ta₃N₅ is indexed in Cmcm, with a = 3.869 Å, b = 10.242 Å, c = 10.269 Å, as DFT relaxed it. It started from the Crystallography Open Database's entry 1005006, which PET-MAD relaxed first."], "structure_relaxed_by_PET_MAD": {"cell_angstrom": [[0.0, 5.474, 0.0], [-10.269, 0.0, 0.0], [0.0, 0.0, 27.368]], "elements": ["N", "N", "N", "Ta", "Ta", "Ta", "N", "N", "N", "N", "Ta", "Ta", "Ta", "N", "N", "N", "N", "N", "N", "Ta", "Ta", "Ta", "N", "N", "N", "N", "Ta", "Ta", "Ta", "N", "N", "N", "N", "N", "N", "Ta", "Ta", "Ta", "N", "N", "N", "N", "Ta", "Ta", "Ta", "N", "N", "N", "Ni", "Ni", "Ni", "Ni", "Ni", "Ni", "Ni", "Ni", "Ni", "Ni", "Ni", "Ni", "Ni", "Ni", "Ni", "Ni", "Ni", "Ni", "Ni", "Ni", "Ni", "Ni", "Ni", "Ni", "Ni", "Ni", "Ni", "Ni", "Ni", "Ni", "Ni", "Ni", "Ni", "Ni", "Ni", "Ni", "Ni", "Ni", "Ni", "Ni"], "positions_angstrom": [[-0.776, 0.036, 5.5], [-4.36, 0.037, 5.501], [-7.702, 4.826, 5.829], [-2.567, 4.678, 6.057], [-5.754, 4.143, 6.212], [-9.651, 4.142, 6.213], [-1.256, 3.118, 6.431], [-3.881, 3.115, 6.414], [-9.062, 2.206, 6.679], [-6.342, 2.207, 6.684], [-4.527, 1.451, 7.017], [-0.609, 1.45, 7.02], [-7.702, 0.859, 7.236], [-2.568, 0.352, 7.558], [-9.551, 5.156, 7.774], [-5.855, 5.155, 7.775], [-0.764, 1.585, 9.109], [-4.371, 1.586, 9.109], [-7.702, 0.893, 9.326], [-2.568, 0.529, 9.588], [-5.751, 5.379, 9.769], [-9.652, 5.379, 9.769], [-1.223, 4.551, 10.082], [-3.912, 4.551, 10.082], [-9.044, 3.658, 10.42], [-6.351, 3.645, 10.411], [-4.503, 2.809, 10.684], [-0.622, 2.807, 10.677], [-7.698, 2.191, 10.889], [-2.57, 1.848, 11.137], [-9.509, 1.171, 11.345], [-5.902, 1.142, 11.389], [-0.763, 2.96, 12.746], [-4.37, 3.008, 12.763], [-7.687, 2.28, 12.976], [-2.557, 1.94, 13.224], [-5.725, 1.352, 13.429], [-9.648, 1.285, 13.376], [-1.207, 0.482, 13.745], [-3.903, 0.467, 13.597], [-9.045, 4.957, 13.759], [-6.323, 5.173, 14.344], [-4.468, 4.213, 14.332], [-0.581, 4.178, 14.304], [-7.703, 3.612, 14.448], [-2.542, 3.243, 14.827], [-9.452, 2.507, 15.039], [-5.885, 2.627, 15.024], [-2.044, 7.599, 16.377], [-0.882, 5.487, 16.604], [0.045, 8.751, 16.578], [-4.045, 6.424, 16.534], [-2.902, 9.811, 16.391], [-7.029, 7.637, 16.521], [-6.158, 5.386, 16.315], [-4.971, 8.682, 16.598], [-9.116, 6.614, 16.392], [-8.192, 9.84, 16.756], [-1.457, 9.286, 18.329], [-0.455, 7.119, 18.314], [0.572, 4.953, 18.381], [-3.474, 8.161, 18.33], [-2.489, 5.985, 18.283], [-6.56, 9.273, 18.358], [-5.526, 7.027, 18.336], [-4.513, 4.862, 18.279], [-8.629, 8.154, 18.358], [-7.594, 6.015, 18.303], [-1.959, 7.632, 20.135], [-0.932, 5.442, 20.135], [0.095, 8.727, 20.135], [-4.012, 6.537, 20.135], [-2.986, 9.822, 20.135], [-7.093, 7.632, 20.135], [-6.066, 5.442, 20.135], [-5.039, 8.727, 20.135], [-9.147, 6.537, 20.135], [-8.12, 9.822, 20.135], [-1.445, 9.274, 21.868], [-0.418, 7.084, 21.868], [0.609, 4.895, 21.868], [-3.499, 8.179, 21.868], [-2.472, 5.99, 21.868], [-6.58, 9.274, 21.868], [-5.553, 7.084, 21.868], [-4.526, 4.895, 21.868], [-8.634, 8.179, 21.868], [-7.607, 5.99, 21.868]]}, "structure_relaxed_by_DFT": {"cell_angstrom": [[0.0, 5.474, 0.0], [-10.269, 0.0, 0.0], [0.0, 0.0, 27.368]], "elements": ["N", "N", "N", "Ta", "Ta", "Ta", "N", "N", "N", "N", "Ta", "Ta", "Ta", "N", "N", "N", "N", "N", "N", "Ta", "Ta", "Ta", "N", "N", "N", "N", "Ta", "Ta", "Ta", "N", "N", "N", "N", "N", "N", "Ta", "Ta", "Ta", "N", "N", "N", "N", "Ta", "Ta", "Ta", "N", "N", "N", "Ni", "Ni", "Ni", "Ni", "Ni", "Ni", "Ni", "Ni", "Ni", "Ni", "Ni", "Ni", "Ni", "Ni", "Ni", "Ni", "Ni", "Ni", "Ni", "Ni", "Ni", "Ni", "Ni", "Ni", "Ni", "Ni", "Ni", "Ni", "Ni", "Ni", "Ni", "Ni", "Ni", "Ni", "Ni", "Ni", "Ni", "Ni", "Ni", "Ni"], "positions_angstrom": [[-0.776, 0.036, 5.5], [-4.36, 0.037, 5.501], [-7.702, 4.826, 5.829], [-2.567, 4.678, 6.057], [-5.754, 4.143, 6.212], [-9.651, 4.142, 6.213], [-1.256, 3.118, 6.431], [-3.881, 3.115, 6.414], [-9.062, 2.206, 6.679], [-6.342, 2.207, 6.684], [-4.527, 1.451, 7.017], [-0.609, 1.45, 7.02], [-7.702, 0.859, 7.236], [-2.568, 0.352, 7.558], [-9.551, 5.156, 7.774], [-5.855, 5.155, 7.775], [-0.764, 1.585, 9.109], [-4.371, 1.586, 9.109], [-7.702, 0.893, 9.326], [-2.568, 0.529, 9.588], [-5.751, 5.379, 9.769], [-9.652, 5.379, 9.769], [-1.223, 4.551, 10.082], [-3.912, 4.551, 10.082], [-9.04, 3.65, 10.4], [-6.357, 3.643, 10.398], [-4.515, 2.816, 10.696], [-0.612, 2.815, 10.691], [-7.7, 2.202, 10.906], [-2.572, 1.851, 11.121], [-9.508, 1.165, 11.334], [-5.898, 1.137, 11.375], [-0.751, 2.94, 12.736], [-4.385, 2.992, 12.742], [-7.696, 2.264, 12.971], [-2.56, 1.94, 13.198], [-5.739, 1.33, 13.421], [-9.653, 1.284, 13.37], [-1.223, 0.477, 13.756], [-3.902, 0.483, 13.662], [-9.052, 4.948, 13.787], [-6.333, 5.146, 14.286], [-4.469, 4.201, 14.307], [-0.603, 4.185, 14.288], [-7.711, 3.592, 14.462], [-2.55, 3.252, 14.789], [-9.486, 2.47, 15.026], [-5.883, 2.598, 15.016], [-1.998, 7.57, 16.367], [-0.89, 5.467, 16.655], [0.084, 8.787, 16.574], [-4.027, 6.433, 16.567], [-2.894, 9.801, 16.378], [-7.045, 7.641, 16.55], [-6.135, 5.378, 16.311], [-4.976, 8.706, 16.606], [-9.122, 6.584, 16.414], [-8.161, 9.844, 16.784], [-1.445, 9.279, 18.336], [-0.441, 7.119, 18.315], [0.589, 4.949, 18.392], [-3.462, 8.151, 18.324], [-2.484, 5.987, 18.299], [-6.553, 9.276, 18.373], [-5.521, 7.031, 18.342], [-4.506, 4.858, 18.294], [-8.617, 8.156, 18.362], [-7.585, 6.023, 18.323], [-1.949, 7.63, 20.153], [-0.922, 5.44, 20.153], [0.105, 8.724, 20.153], [-4.003, 6.535, 20.153], [-2.976, 9.819, 20.153], [-7.083, 7.63, 20.153], [-6.056, 5.44, 20.153], [-5.03, 8.724, 20.153], [-9.137, 6.535, 20.153], [-8.11, 9.819, 20.153], [-1.435, 9.272, 21.886], [-0.408, 7.082, 21.886], [0.618, 4.893, 21.886], [-3.489, 8.177, 21.886], [-2.462, 5.988, 21.886], [-6.57, 9.272, 21.886], [-5.543, 7.082, 21.886], [-4.516, 4.893, 21.886], [-8.624, 8.177, 21.886], [-7.597, 5.988, 21.886]]}, "run_times": ["search of a film's placings with PET-MAD (88 atoms): 55 s on 16 vCPUs (AMD EPYC).", "r²SCAN+rVV10 relaxation of a slab, 5 runs (40 to 88 atoms): 98 to 1,117 s each on 16 vCPUs (AMD EPYC, Intel Xeon).", "r²SCAN+rVV10 levels of a slab (88 atoms): 303 s on 16 vCPUs (Intel Xeon)."]}